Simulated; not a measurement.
{"material": "amorphous Si₆₃Ca₃₇ oxynitride with 48% N", "nominal_atomic_percent": {"Ca": 15.99, "N": 27.26, "O": 29.53, "Si": 27.22}, "how_its_cells_were_made": "The learned potential PET-MAD-S 1.6 cooled 6 melts of about 100 atoms (starting temperature 4000 to 4300 K) at 88 to 94 K/ps, with its pressure corrected to DFT's, to 45% of their starting temperature, and then to 300 K in a few ps. VASP, in r²SCAN+rVV10 without spin, then relaxed each glass's atoms and volume at 0 K. Springs kept the hot anions from pairing. So fast a quench leaves more disorder than a real glass has, and the composition may really crystallise or unmix.", "cells": 6, "density": {"method": "The volume that VASP's r²SCAN+rVV10 gave after the learned potential's quench.", "known_error": "It was 4% from the measured density (root mean square) in 45 oxide glasses and dense films.", "g_per_cm3": 2.9}, "thermal_conductivity": {"method": "Calculated by the harmonic theory of Allen and Feldman, in r²SCAN+rVV10 without spin, by our plane-wave PAW DFT code. That relaxed each cell's atoms again at its volume, to 0.003 eV/Å, and found its force constants by perturbation theory, at 500 eV and Γ. They were interpolated to 4×4×4 wavevectors, with the long-ranged forces of the Born charges. A mode's diffusivity sums its couplings to the others by the heat flux, and we gave that sum's delta function a Gaussian's standard deviation of 1.4 meV, which is four spacings of the lower half of the modes. The modes have Bose–Einstein statistics, and the structure is frozen at every temperature. Anharmonicity, the long free paths of sound waves, any electrons' heat and a film's interfaces are left out.", "known_error": "It usually reads low, and it failed its check on films. For about 55 bulk oxide glasses at room temperature, it gave a median 0.8 of the measured value, and 0.65 to 1.1 for eight in ten. About a quarter of those were measured as diffusivities, which we multiplied by our own heat capacities. For 19 oxide and nitride films the median was 0.8 too, but that range was 0.5 to 1.6, and it predicted the changes between one laboratory's films no better than assuming none. In–Zn and In–Ga–Zn oxides read 0.45 to 0.75, and no oxide of Hf or Zr could be checked. Other temperatures are nearly unchecked, and the cold values can be much lower still, as Si₃N₄'s was at 100 K.", "numerical_tests": "In tests on three to fourteen oxide cells each, other k-points, a higher cutoff or HSE06 moved the value at 300 K by under 2%. Twice the atoms moved Al₂O₃'s by 2%, and SiO₂'s by −1 ± 8%. VASP's force constants, with our own sum, agreed within 3% in two cells.", "cautions": ["Some of these results are doubtful; see the notes after them."], "at_300_k_w_per_m_k": 0.926, "its_standard_error_over_the_cells": 0.008, "by_cell_at_300_k_w_per_m_k": {"1": 0.941, "2": 0.932, "3": 0.938, "4": 0.939, "5": 0.891, "6": 0.917}, "thermal_diffusivity_at_300_k_mm2_per_s": 0.451, "by_temperature_w_per_m_k": {"100 K": 0.447, "150 K": 0.637, "200 K": 0.767, "250 K": 0.859, "300 K": 0.926, "400 K": 1.01, "500 K": 1.07, "600 K": 1.1}, "notes_on_the_results": {"cautions": ["In cell 1, some interpolated modes away from Γ are imaginary, and are left out."]}}, "minimum_thermal_conductivity": {"method": "Cahill and Pohl's formula, for comparison, with the speeds of sound from Voigt's averages of VASP's r²SCAN+rVV10 elastic constants. For those a learned potential proposed how the ions follow a strain.", "known_error": "For about 75 oxides and nitrides, the value at 300 K was a median 1.0 times the measured one, and 0.7 to 1.6 for eight in ten. Such cells' Young's moduli average about a fifth under the measured ones, so the speeds are probably a tenth low.", "longitudinal_and_transverse_speeds_km_per_s": [7.1, 3.93], "at_300_k_w_per_m_k": 1.2, "at_high_temperature_w_per_m_k": 1.5}, "thermodynamics": {"method": "Our harmonic sums over the same r²SCAN+rVV10 modes of our DFT code, at constant volume.", "known_error": "They weren't checked against measurements. They leave out anharmonicity, expansion, the glass transition and the configurational entropy.", "heat_capacity_j_per_g_k": {"100 K": 0.251, "150 K": 0.401, "200 K": 0.525, "250 K": 0.626, "300 K": 0.708, "400 K": 0.827, "500 K": 0.904, "600 K": 0.954}, "vibrational_entropy_at_300_k_j_per_k_and_mole_of_atoms": 15.0, "zero_point_energy_mev_per_atom": 92.6}, "vibrations": {"method": "Our sums over the same harmonic r²SCAN+rVV10 modes and Allen–Feldman diffusivities of our DFT code, with the cells pooled. A participation ratio is 1 where all atoms share a mode's energy equally.", "known_error": "They weren't checked against measurements. In four cells of various glasses, VASP's wavenumbers agreed within about 5 cm⁻¹ (root mean square). So small a cell describes the lowest band poorly, and overstates a localised mode's participation ratio.", "columns": ["per cent of the modes", "their mean diffusivity in mm²/s", "per cent of the conductivity at 300 K", "their mean participation ratio at Γ", "per cent of the infrared intensity at Γ, by the Born charges of every cell"], "by_wavenumber_per_cm": {"0 to 100": [4.6, 0.916, 14.3, 0.23, 0.7], "100 to 200": [14.1, 0.614, 28.7, 0.31, 3.3], "200 to 300": [14.7, 0.512, 23.2, 0.42, 4.8], "300 to 400": [13.3, 0.4, 14.7, 0.46, 5.7], "400 to 500": [11.9, 0.331, 9.4, 0.42, 9.1], "500 to 600": [7.6, 0.256, 3.9, 0.36, 6.0], "600 to 700": [5.9, 0.171, 1.6, 0.24, 5.0], "700 to 800": [6.2, 0.154, 1.2, 0.23, 10.8], "800 to 900": [6.5, 0.159, 1.0, 0.18, 18.5], "900 to 1000": [7.4, 0.194, 1.1, 0.17, 18.9], "1000 to 1100": [4.7, 0.198, 0.6, 0.11, 10.7], "1100 to 1200": [2.4, 0.144, 0.2, 0.05, 4.8], "1200 to 1300": [0.5, 0.056, 0.0, 0.03, 1.5], "1300 to 1400": [0.1, 0.052, 0.0, 0.02, 0.2]}}, "dielectric_response": {"method": "Perturbation theory in r²SCAN+rVV10 by our DFT code, on a shifted 2×2×2 mesh, with the ions' part from the harmonic modes at Γ. One soft mode can dominate that part in a cell, so these are medians over every cell.", "known_error": "These weren't themselves checked against measurements. In 356 oxide cells both constants were a median 2% above those of a method in VASP, whose static constant erred by about 25% against measured oxides. That one was 1.6 to 1.8 times too high for five of nine films with much La or Zr, and only 0.4 to 0.6 of the four highest measured constants, those of Nb₂O₅, SrTa₂O₆, LaLuO₃ and a bismuth borate.", "electronic_dielectric_constant": 3.34, "static_dielectric_constant": 10.2, "mean_born_charges_e": {"Ca": 2.39, "N": -2.3, "O": -1.98, "Si": 3.05}}, "run_times": ["r²SCAN+rVV10 relaxation, perturbation theory with a field and Allen–Feldman sums in our DFT code, 6 runs (97 to 102 atoms): 337 to 471 s each on 16 vCPUs (AMD EPYC)."]}